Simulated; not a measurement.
{"formula": "CaPdPtAl5", "space_group": "Imm2", "property": "plasma frequency and Fermi velocity", "method": {"name": "r²SCAN", "program": "The DFT code and BoltzTraP2 26.3.1", "known_error": "In our tests on 28 metals, its plasma frequencies missed the measured ones by 13% in the median and were mostly too high, most of all in the magnets Fe and FeSn, at 1.7 and 2.6 times the measured."}, "notes": ["BoltzTraP2 interpolated the bands from 645 irreducible k-points. The sums over the Fermi surface are at 300 K, without spin–orbit coupling. The plasma frequency is Drude's, unscreened. All electrons are taken to have one mean free path λ, which isn't calculated. Correlations that make electrons heavier are left out."], "structure": {"cell": {"a": 4.014, "b": 7.376, "c": 9.839}, "sites": [["Ca", "2a", 0, 0, 0], ["Pd", "2b", 0, 0.5, 0.243], ["Pt", "2b", 0, 0.5, 0.7539], ["Al", "2b", 0, 0.5, -0.0006], ["Al", "4d", 0, 0.1885, 0.3444], ["Al", "4d", 0, 0.1897, 0.6493]], "relaxed_in": "r²SCAN", "starting_structure": "a calculated one from the Open Quantum Materials Database"}, "values": {"plasma_frequency_eV": 5.06, "rms_fermi_velocity_1e5_m_per_s": 8.05, "resistivity_times_mean_free_path_1e-16_ohm_m2": 16.3, "lowest_plasma_frequency_eV": 4.76, "highest_plasma_frequency_eV": 5.58, "resistivity_times_mean_free_path_along_best_axis_1e-16_ohm_m2": 13.6, "resistivity_times_mean_free_path_along_worst_axis_1e-16_ohm_m2": 18.2}, "ground_state": {"method": "r²SCAN", "program": "dft", "energy_above_hull_meV_per_atom": 60, "magnetic_order": "none"}, "notes_on_the_results": {"notes": ["The plasma frequency is 5.58 eV along a, 4.82 along c and 4.76 along b, with a root mean square of 5.06. On their own k-mesh, these sums have 0.28 states per eV and atom at the Fermi level.", "The resistivity times λ is 13.6 × 10⁻¹⁶ Ω m² along a, 18.1 along c and 18.2 along b, with a harmonic mean of 16.3."]}, "run_times": {"this_property": ["r²SCAN single point with band energies (8 atoms, 288 k-points, bands at 98 k-points): 12 s on 4 vCPUs (AMD EPYC).", "r²SCAN single point with band energies, 4 runs (8 atoms, 288 k-points): from 14 s (bands at 320 k-points) to 19 s (bands at 645 k-points) on 16 vCPUs (AMD EPYC), summing to 65 s.", "BoltzTraP2, band interpolation and Boltzmann transport, 3 runs (8 atoms): from 9 s (4 bands, 98 irreducible k-points) to 13 s (6 bands, 244 irreducible k-points) on 4 vCPUs (AMD EPYC), summing to 34 s.", "Together these used 20 vCPU-minutes."]}}